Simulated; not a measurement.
{"material": "amorphous SiO₂/largely crystalline HfO₂ with an oxide layer of 75% Tb and 25% Pr", "family": "dipole layers between amorphous silica and largely crystalline hafnia", "design": {"dopant": "Pr", "codopant": "Tb", "share": 75}, "added_cations_1e14_per_cm2": {"Pr": 1.81, "Tb": 5.44}, "method": "Learned potentials made this structure. NEP89 quenched the two films, and PET-MAD relaxed them, and then, with every mass set to 25 u, melted the middle of the stack at 5000 K, held it at 3200 K for 4.5 ps, cooled it to 1400 K in 9 ps and then to 100 K, and relaxed it. r²SCAN in our DFT code at 500 eV (PAW, Γ point, dipole correction) then relaxed it for up to 12 steps, towards 0.12 eV/Å. Atoms tagged 0 stayed where the potentials put them, and those tagged 2 moved as one body. The undoped stacks' and crystalline oxides' values were calculated beforehand in our DFT code, with the same PAW files. A threshold shift is the vacuum step of a blank, which is the same stack with a layer of HfO₂, less this stack's. The learned potential is poor for open 4f shells, so it melted La in place of Pr, and only the DFT relaxation tells the two apart. There Pr is trivalent, with its 4f electrons held in the core, so their levels are left out of the gap. The learned potential is poor for open 4f shells, so it melted Y in place of Tb, and only the DFT relaxation tells the two apart. There Tb is trivalent, with its 4f electrons held in the core, so their levels are left out of the gap.", "check_against_measurements": "This method missed its check: for six elements, differences between mean shifts were 0.32 V off, where 0.25 was allowed and predicting no change gives 0.44. That supports a large change's direction, and not its size. The other quantities are unchecked. No measured shift was compared for Pr. No measured shift was compared for Tb.", "limits": "There is no silicon channel, gate metal or fixed charge, and the layer was put at the interface by hand. The potentials have no explicit long-range electrostatics. PET-MAD's energies favour large dipoles more than r²SCAN's do, so it probably exaggerates differences between layers. The slab's free faces can set its gap. The melt's height is fixed by an assumed volume for each oxide, which the added thickness mostly repeats.", "note": "This is one small glass. Its step scatters from glass to glass by 0.6 to 1.2 V, depending on the layer, so only the mean of many is a prediction. A state's shares are as our DFT code divides it among the atoms, and another division would give other shares.", "caution": "Some of these results are doubtful; see the notes after them.", "zero_of_the_shifts": "The blank only adds HfO₂ to HfO₂, which should shift nothing, yet its vacuum step lies 0.26 ± 0.05 V from that of the stack with no layer, for an unknown cause. So the zero of these shifts is unsure by about that much, and those from the blank were mostly more negative than the measured ones.", "threshold_shift_of_all_cells_V": {"mean": -0.464, "standard_error": 0.074, "cells": 128, "mean_from_the_stack_with_no_layer": -0.199}, "r2SCAN": {"vacuum_step_hafnia_less_silica_eV": -0.617, "slab_gap_eV": 4.22, "highest_filled_state_shares": {"Si": 0.01, "O": 0.94, "Hf": 0.03, "Tb": 0.01, "Pr": 0.01}, "lowest_empty_state_shares": {"Si": 0.04, "O": 0.58, "Hf": 0.16, "Tb": 0.2, "Pr": 0.02}, "threshold_shift_V": -1.161, "largest_force_left_eV_per_angstrom": 2.882, "dopants": {"Pr": {"effective_coordination_number": 6.25, "oxygen_bond_angstrom": 2.412, "share_of_its_oxygens_on_Si": 0.08, "share_of_its_oxygens_on_Hf": 0.77}, "Tb": {"effective_coordination_number": 4.97, "oxygen_bond_angstrom": 2.267, "share_of_its_oxygens_on_Si": 0.41, "share_of_its_oxygens_on_Hf": 0.5}}, "Si_O_Si_bridges": 44, "oxygens_on_one_Si": 8, "O_O_bonds": 0}, "structure_from_the_learned_potentials": {"cell_angstrom": [10.5, 10.5, 29.0], "elements": "Si O O Si O O O O O O O O O O Si O O O O Si O Si O Si O O O Si O O Si O Si Si O O O O O Si O O Si Si Si Si Si O O O O O O Si Si O O O Si Si Si Si O O O O O O Si Si O O O O O Hf O O Hf Hf O O O Hf Hf O Hf O Hf O O Hf O O O O O O O O O O Hf Hf O Hf O Hf Hf Hf O O Hf O O O O O O O O Hf O O O O O O Hf O O Hf O Hf Hf O Hf O Hf Hf Hf O O O O O Tb Tb Tb Tb O O O Tb O Pr O O O O Pr O O Tb", "tags": "01100000110010110111111101010010011001101110101111100110110000110000011012222112121222122211122222122121112111112111221112112121122211112221212211111111111111111111", "positions_angstrom": [[5.218, 5.362, 7.817], [0.698, 6.176, 11.922], [8.376, 3.705, 9.147], [4.324, 3.213, 5.928], [1.137, 1.319, 5.744], [6.629, 0.207, 5.946], [0.399, 10.289, 7.898], [4.559, 6.758, 7.258], [2.928, 4.897, 9.543], [4.418, 1.803, 11.908], [2.836, 3.386, 5.286], [2.194, 7.564, 6.474], [0.59, 8.044, 9.896], [7.838, 1.337, 8.064], [1.942, 3.61, 9.105], [9.372, 6.061, 9.897], [4.456, 1.588, 6.057], [9.052, 9.509, 9.467], [4.089, 6.701, 11.319], [8.987, 10.388, 10.84], [5.449, 5.47, 9.392], [4.374, 9.822, 9.248], [3.408, 0.16, 10.195], [5.629, 2.839, 11.647], [0.028, 6.51, 5.326], [7.744, 9.839, 11.736], [10.154, 7.907, 7.479], [10.269, 6.999, 10.889], [5.563, 3.87, 5.052], [4.366, 4.037, 7.351], [0.573, 0.557, 12.872], [4.326, 9.26, 6.105], [7.028, 4.199, 5.754], [9.55, 4.79, 8.93], [9.215, 7.722, 11.873], [3.38, 8.829, 8.47], [7.637, 2.713, 5.962], [5.314, 8.872, 10.145], [6.559, 2.887, 12.948], [1.472, 2.885, 6.023], [10.026, 1.711, 13.223], [8.691, 1.444, 10.501], [5.136, 8.024, 11.519], [0.607, 7.782, 6.156], [0.39, 5.656, 13.504], [0.201, 0.11, 6.277], [7.822, 8.329, 12.366], [4.724, 4.282, 11.603], [1.982, 1.134, 12.287], [7.735, 1.131, 15.276], [4.689, 8.877, 12.774], [1.792, 2.91, 7.614], [9.182, 0.542, 5.965], [4.225, 5.328, 10.432], [7.781, 2.238, 9.435], [9.522, 5.233, 7.375], [6.34, 2.52, 10.203], [2.468, 2.513, 10.135], [10.381, 8.952, 8.711], [7.81, 1.194, 6.462], [5.103, 0.162, 6.498], [3.623, 8.076, 7.045], [0.451, 4.122, 9.38], [10.397, 10.247, 11.608], [5.194, 0.178, 8.106], [0.514, 9.245, 5.441], [6.644, 5.122, 7.049], [0.252, 3.848, 5.549], [9.777, 5.136, 5.788], [3.04, 1.394, 11.144], [9.573, 4.723, 13.596], [8.309, 4.967, 5.066], [0.218, 1.83, 19.675], [5.456, 8.503, 22.123], [5.458, 5.784, 21.939], [1.96, 7.039, 23.521], [1.959, 5.785, 21.939], [1.981, 7.455, 18.269], [9.02, 6.014, 19.79], [5.454, 1.783, 23.512], [7.18, 9.889, 20.278], [3.705, 0.49, 23.877], [3.687, 9.884, 20.267], [7.206, 9.621, 22.409], [0.207, 4.376, 22.426], [1.954, 3.258, 22.13], [3.694, 8.551, 18.742], [7.203, 2.93, 23.946], [8.953, 1.783, 23.515], [8.956, 3.262, 22.134], [2.078, 9.933, 18.191], [3.768, 3.337, 18.702], [3.75, 1.904, 20.125], [7.205, 8.185, 23.943], [1.95, 0.535, 21.926], [8.96, 5.79, 21.945], [8.953, 0.536, 21.926], [1.958, 8.505, 22.122], [0.211, 7.176, 20.032], [0.204, 2.93, 23.948], [5.455, 0.532, 21.925], [5.226, 7.258, 18.177], [3.706, 4.373, 22.419], [1.982, 0.826, 19.726], [0.24, 4.691, 20.23], [5.445, 6.01, 19.883], [3.708, 8.187, 23.941], [1.93, 5.98, 19.826], [7.22, 3.454, 18.432], [9.163, 0.68, 16.529], [3.691, 7.163, 20.19], [3.756, 4.621, 20.329], [5.457, 7.037, 23.522], [5.43, 9.793, 18.324], [4.544, 4.167, 15.277], [0.981, 10.206, 14.165], [7.203, 0.489, 23.882], [3.71, 5.742, 23.894], [8.601, 10.045, 18.216], [8.722, 2.046, 17.975], [0.127, 6.876, 14.535], [3.707, 9.622, 22.405], [7.156, 4.641, 20.258], [5.402, 4.678, 18.321], [7.207, 5.742, 23.899], [7.061, 3.84, 16.373], [8.957, 8.508, 22.131], [2.373, 2.031, 17.978], [8.886, 0.818, 19.815], [5.457, 3.257, 22.127], [0.214, 5.743, 23.902], [1.953, 1.783, 23.513], [8.821, 4.747, 18.274], [5.512, 0.742, 19.782], [7.112, 8.529, 18.394], [7.212, 7.142, 19.85], [0.208, 9.624, 22.407], [0.202, 0.488, 23.882], [8.959, 7.04, 23.527], [0.294, 8.607, 18.545], [7.206, 4.376, 22.424], [0.182, 9.866, 20.155], [3.704, 2.931, 23.943], [0.211, 8.186, 23.941], [4.162, 0.088, 15.535], [9.133, 7.471, 18.054], [3.769, 5.382, 13.697], [9.168, 7.841, 15.584], [5.47, 8.891, 14.762], [5.771, 5.748, 16.387], [7.016, 7.907, 16.441], [7.19, 1.947, 19.966], [2.273, 4.711, 18.271], [8.558, 2.933, 13.905], [7.704, 8.456, 13.973], [0.326, 3.446, 17.881], [1.781, 4.933, 13.907], [0.244, 1.76, 16.185], [5.424, 2.138, 18.078], [10.406, 9.447, 16.554], [5.521, 2.119, 15.525], [4.654, 6.925, 14.945], [6.61, 7.385, 11.813], [1.941, 0.258, 15.982]]}, "structure_after_r2SCAN": {"cell_angstrom": [10.5, 10.5, 29.0], "elements": "Si O O Si O O O O O O O O O O Si O O O O Si O Si O Si O O O Si O O Si O Si Si O O O O O Si O O Si Si Si Si Si O O O O O O Si Si O O O Si Si Si Si O O O O O O Si Si O O O O O Hf O O Hf Hf O O O Hf Hf O Hf O Hf O O Hf O O O O O O O O O O Hf Hf O Hf O Hf Hf Hf O O Hf O O O O O O O O Hf O O O O O O Hf O O Hf O Hf Hf O Hf O Hf Hf Hf O O O O O Tb Tb Tb Tb O O O Tb O Pr O O O O Pr O O Tb", "tags": "01100000110010110111111101010010011001101110101111100110110000110000011012222112121222122211122222122121112111112111221112112121122211112221212211111111111111111111", "positions_angstrom": [[5.218, 5.362, 7.817], [0.773, 6.045, 11.664], [8.287, 3.733, 9.157], [4.324, 3.213, 5.928], [1.137, 1.319, 5.744], [6.629, 0.207, 5.946], [0.399, 10.289, 7.898], [4.559, 6.758, 7.258], [2.885, 4.789, 9.59], [4.389, 1.828, 11.951], [2.836, 3.386, 5.286], [2.194, 7.564, 6.474], [0.646, 8.063, 9.855], [7.838, 1.337, 8.064], [1.888, 3.513, 9.153], [9.374, 6.072, 9.811], [4.456, 1.588, 6.057], [8.999, 9.477, 9.382], [4.124, 6.724, 11.239], [8.938, 10.419, 10.705], [5.413, 5.43, 9.39], [4.398, 9.8, 9.248], [3.463, 0.113, 10.251], [5.595, 2.85, 11.574], [0.028, 6.51, 5.326], [7.821, 9.792, 11.683], [10.154, 7.907, 7.479], [10.332, 6.964, 10.766], [5.563, 3.87, 5.052], [4.366, 4.037, 7.351], [0.446, 0.584, 12.686], [4.326, 9.26, 6.105], [7.028, 4.199, 5.754], [9.525, 4.745, 8.912], [9.369, 7.671, 11.838], [3.38, 8.829, 8.47], [7.637, 2.713, 5.962], [5.381, 8.838, 10.086], [6.642, 2.865, 12.769], [1.472, 2.885, 6.023], [10.15, 1.956, 12.949], [8.525, 1.459, 10.479], [5.25, 7.974, 11.462], [0.607, 7.782, 6.156], [0.694, 5.517, 13.261], [0.201, 0.11, 6.277], [7.947, 8.281, 12.271], [4.708, 4.282, 11.596], [2.052, 0.871, 12.39], [7.962, 0.835, 14.693], [4.923, 8.802, 12.751], [1.792, 2.91, 7.614], [9.182, 0.542, 5.965], [4.183, 5.311, 10.426], [7.669, 2.266, 9.395], [9.522, 5.233, 7.375], [6.189, 2.528, 10.079], [2.368, 2.392, 10.199], [10.381, 8.952, 8.711], [7.81, 1.194, 6.462], [5.103, 0.162, 6.498], [3.623, 8.076, 7.045], [0.379, 4.0, 9.399], [10.437, 10.411, 11.304], [5.194, 0.178, 8.106], [0.514, 9.245, 5.441], [6.644, 5.122, 7.049], [0.252, 3.848, 5.549], [9.777, 5.136, 5.788], [3.022, 1.306, 11.206], [9.642, 5.152, 13.762], [8.309, 4.967, 5.066], [0.604, 1.128, 19.07], [5.874, 7.82, 21.43], [5.875, 5.102, 21.246], [2.378, 6.356, 22.828], [2.376, 5.102, 21.246], [2.454, 6.764, 17.595], [9.444, 5.372, 19.123], [5.872, 1.1, 22.819], [7.599, 9.213, 19.552], [4.122, -0.192, 23.184], [4.134, 9.238, 19.586], [7.623, 8.938, 21.716], [0.624, 3.693, 21.734], [2.372, 2.576, 21.437], [4.117, 7.868, 18.11], [7.621, 2.248, 23.254], [9.371, 1.101, 22.822], [9.374, 2.579, 21.441], [2.516, 9.261, 17.563], [4.174, 2.709, 17.997], [4.196, 1.256, 19.422], [7.623, 7.502, 23.25], [2.368, -0.148, 21.233], [9.378, 5.107, 21.252], [9.371, -0.146, 21.233], [2.376, 7.823, 21.43], [0.671, 6.477, 19.364], [0.622, 2.247, 23.255], [5.872, -0.15, 21.232], [5.692, 6.638, 17.645], [4.124, 3.69, 21.726], [2.407, 0.178, 19.071], [0.656, 4.006, 19.567], [5.88, 5.35, 19.246], [4.126, 7.504, 23.249], [2.374, 5.293, 19.152], [7.644, 2.816, 17.745], [9.521, 0.104, 15.649], [4.099, 6.499, 19.563], [4.163, 3.949, 19.637], [5.875, 6.354, 22.829], [5.8, 9.141, 17.53], [4.664, 3.759, 14.88], [0.243, 10.095, 13.963], [7.621, -0.194, 23.189], [4.127, 5.059, 23.201], [8.774, 9.52, 17.33], [9.128, 1.451, 17.266], [1.179, 6.677, 14.312], [4.125, 8.939, 21.712], [7.601, 3.948, 19.558], [5.83, 4.037, 17.684], [7.625, 5.059, 23.206], [7.426, 3.414, 15.672], [9.375, 7.825, 21.438], [2.749, 1.348, 17.351], [9.257, 0.133, 19.042], [5.874, 2.575, 21.434], [0.632, 5.06, 23.209], [2.371, 1.1, 22.821], [9.233, 4.151, 17.566], [5.916, 0.09, 19.043], [7.569, 7.88, 17.784], [7.657, 6.474, 19.26], [0.626, 8.941, 21.714], [0.619, -0.194, 23.189], [9.377, 6.358, 22.834], [0.782, 7.919, 17.894], [7.624, 3.693, 21.731], [0.531, 9.174, 19.446], [4.122, 2.248, 23.25], [0.629, 7.504, 23.248], [4.402, -0.204, 15.114], [9.531, 6.896, 17.471], [3.611, 5.206, 13.688], [9.584, 7.192, 15.0], [5.762, 8.546, 14.74], [6.125, 5.248, 15.852], [7.429, 7.14, 15.882], [7.573, 1.283, 19.258], [2.676, 4.049, 17.581], [8.647, 3.078, 13.798], [7.957, 8.352, 13.866], [0.694, 2.785, 17.389], [1.711, 4.171, 13.288], [0.599, 1.261, 15.66], [5.832, 1.529, 17.337], [10.832, 8.82, 16.069], [5.742, 1.658, 14.826], [4.716, 6.673, 14.827], [6.748, 7.326, 11.691], [2.213, -0.278, 15.497]]}, "notes_on_the_results": {"known_limit": "Where our DFT code holds a lanthanide's 4f shell in the core, it uses pslibrary's PAW files with an added f projector. That projector was set by agreement with VASP, so a repeat in VASP isn't wholly independent. "}, "run_times": ["melt and quench of 2 cells with the learned potential PET-MAD, 64 runs (164 atoms): 2,642 to 5,636 s each on 4 vCPUs (AMD EPYC, Intel Xeon).", "r²SCAN relaxation in our DFT code, 128 runs (164 atoms): 145 to 1,518 s each on 16 vCPUs (AMD EPYC, Intel Xeon).", "HSE06 single point in our DFT code, 4 runs (164 atoms): 459 to 726 s each on 16 vCPUs (AMD EPYC)."]}